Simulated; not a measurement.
{"formula": "La2NiAs2", "space_group": "P6_3/mmc", "property": "electric field gradients and quadrupole couplings", "method": {"name": "r²SCAN", "program": "our DFT code", "known_error": "In our tests on 74 crystals, 83 quadrupole couplings of various elements lay typically 10% from the measured ones, and within 25% four times in five, though small ones can be far off."}, "notes": ["The gradients are for atoms at rest. Vzz is the tensor's principal value of largest size. A coupling is the size of eQVzz/h, for the isotope's tabulated quadrupole moment Q (Stone, IAEA, INDC(NDS)-0833, 2021). A site's number counts its element's sites in the structure's order.", "The gradient at Ni is less sure than the known error says. In our repeats of gradients over 0.3 × 10²¹ V/m² that passed our other checks, our DFT code's and VASP's sizes differed by over a quarter at 17 of 48 sites of Ni and 12 of 44 of Ir, against 4% of all others."], "caution": "Some of these results are doubtful; see the notes after them.", "structure": {"cell": {"a": 4.25, "c": 15.379}, "sites": [["La", "4f", "1/3", "2/3", 0.6191], ["Ni", "2b", 0, 0, 0.25], ["As", "2a", 0, 0, 0], ["As", "2c", "1/3", "2/3", 0.25]], "relaxed_in": "r²SCAN", "starting_structure": "a calculated one from the Alexandria database"}, "values": {"sites": {"La": {"Vzz_1e21_V_per_m2": -2.13, "asymmetry": 0.0, "isotope": "139La", "quadrupole_coupling_size_MHz": 10.6, "highest_NQR_line_MHz": 2.27}, "Ni": {"Vzz_1e21_V_per_m2": 5.96, "asymmetry": 0.0, "isotope": "61Ni", "quadrupole_coupling_size_MHz": 23.4, "highest_NQR_line_MHz": 11.7}, "As1": {"Vzz_1e21_V_per_m2": 1.95, "asymmetry": 0.0, "Vzz_axis": "along c", "isotope": "75As", "quadrupole_coupling_size_MHz": 14.7, "highest_NQR_line_MHz": 7.34}, "As2": {"Vzz_1e21_V_per_m2": -7.35, "asymmetry": 0.0, "Vzz_axis": "along c", "isotope": "75As", "quadrupole_coupling_size_MHz": 55.3, "highest_NQR_line_MHz": 27.6}}}, "ground_state": {"method": "r²SCAN", "program": "our DFT code", "energy_above_hull_meV_per_atom": 49, "magnetic_order": "none"}, "notes_on_the_results": {"notes": ["By Löwdin's projections, As1's p orbital along the axis of Vzz holds 1.30 electrons, and the two across it 1.33 each on average; As2's p orbital along the axis of Vzz holds 1.40 electrons, and the two across it 1.30 each on average. These counts move charge from anions to cations, so they compare only between sites with like neighbours, and to about 0.03 electron. In our tests an imbalance of under 0.2 electron followed the gradient poorly.", "At La and Ni, a coarser mesh of k-points may change the gradient by up to a quarter, or by 0.04 × 10²¹ V/m² where it is small."]}, "run_times": {"this_property": ["Our DFT code, r²SCAN single point with electric field gradients, 2 runs (10 atoms): 11 s (1,125 k-points) and 24 s (2,166 k-points) on 16 vCPUs (AMD EPYC).", "Our DFT code, r²SCAN single point (10 atoms, 576 k-points): 39 s on 4 vCPUs (AMD EPYC).", "Together these used 12 vCPU-minutes."]}}